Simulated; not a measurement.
{"formula": "Hf2ZrRu", "space_group": "P4/mmm", "property": "Mössbauer parameters", "of": {"nucleus": "99Ru"}, "method": {"name": "r²SCAN", "program": "dft", "known_error": "In our tests its isomer shifts missed 11 measured ones by 0.06 mm/s on average, of a range of 1.9."}, "notes": ["The parameters are for atoms at rest. Velocities are for the γ ray of 89.4 keV. The coupling is eQVzz, for the excited level's tabulated quadrupole moment Q of +231 mb (Stone, IAEA, INDC(NDS)-0833, 2021).", "The isomer shift is against Ru metal, from the density at the nucleus by a straight line that is fitted to the measured shifts of 11 sites. Four of those are complex ions, which we calculated in salts of our own choice. We haven't compared this nucleus's calculated couplings with measured ones.", "Spin–orbit coupling is left out, which can move the gradients at and beside Hf. In our tests it moved some heavy elements' by next to nothing, and Bi's in Bi₂Se₃ by over half."], "values": {"sites": {"Ru": {"isomer_shift_mm_per_s": -0.06, "quadrupole_coupling_mm_per_s": -0.08, "Vzz_1e21_V_per_m2": -0.97, "asymmetry": 0, "Vzz_axis": "along c"}}}, "structure": {"cell": {"a": 3.249, "c": 7.457}, "sites": [["Hf", "2g", 0, 0, 0.2858], ["Zr", "1c", 0.5, 0.5, 0], ["Ru", "1d", 0.5, 0.5, 0.5]], "relaxed_in": "r²SCAN", "starting_structure": "a calculated one from the Alexandria database"}, "ground_state": {"method": "r²SCAN", "program": "dft", "energy_above_hull_meV_per_atom": 65, "magnetic_order": "none"}, "notes_on_the_results": {"notes": ["By Löwdin's projections, Ru's d orbitals hold 7.42 electrons, and dxy + dx²−y² − (dxz + dyz)/2 − dz² is −0.02, with z along the axis of Vzz. These counts move charge from anions to cations, so they compare only between sites with like neighbours, and to about 0.03 electron. A positive imbalance makes Vzz more positive, but uneven p orbitals, which aren't counted, often outweigh it."]}, "run_times": {"this_property": ["r²SCAN single point with electric field gradients (4 atoms, 12,500 k-points): 21 s on 16 vCPUs (AMD EPYC).", "r²SCAN single point with electric field gradients (4 atoms, 5,054 k-points): 43 s on 4 vCPUs (Intel Xeon).", "r²SCAN single point (4 atoms, 2,700 k-points): 38 s on 4 vCPUs (Intel Xeon).", "Together these used 11 vCPU-minutes."]}}